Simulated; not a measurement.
{"formula": "UV3O10", "space_group": "P-1", "property": "effective masses", "method": {"name": "r²SCAN+U without spin–orbit coupling or phonons, as the bare bands' conductivity masses, averaged over each edge's carriers at 300 K", "program": "The DFT code and BoltzTraP2 26.3.1"}, "notes": ["A carrier's mass is the harmonic mean over directions.", "The distance to the next band is the least at one k-point, among the states within 0.1 eV of the edge.", "The moments are held in their order, which a real crystal may have lost at 300 K. Another order, even of nearly the same energy, can halve or double a heavy mass.", "Values are capped at 50 mₑ. A heavier mass is only rough, and the interpolation's noise can make it far too light.", "These masses can depend strongly on the U, and with the same U two codes differed by a quarter in one of our tests. Real carriers in such a crystal may hop as small polarons, which are left out.", "In reality an actinide's 5f bands are much changed by spin–orbit coupling and by correlation, which are left out, so the figures for any edge that is made of them are only a rough guide.", "The remaining notes are on the crystal's structure and ground state.", "r²SCAN+U can choose the wrong magnetic order, or give one to a crystal that really has none.", "A U can give moments to a compound with one d electron that really has none, as it does the metal SrVO₃, and VO₂, whose ions really pair.", "With a U, an order of the d orbitals can distort a crystal far more than it really does."], "caution": "Some of these results are doubtful; see the notes after them.", "structure": {"cell": {"a": 6.908, "b": 6.949, "c": 8.864, "alpha": 67.01, "beta": 79.17, "gamma": 60.44}, "sites": [["U", "2i", 0.2491, 0.3811, 0.2495], ["V", "2i", 0.2419, 0.1099, 0.8069], ["V", "2i", 0.2531, 0.6631, 0.6957], ["V", "2i", 0.2537, 0.8789, 0.2571], ["O", "2i", 0.0368, 0.1905, 0.2484], ["O", "2i", 0.0436, 0.7959, 0.2387], ["O", "2i", 0.1728, 0.4071, 0.755], ["O", "2i", 0.2413, 0.7628, 0.4929], ["O", "2i", 0.242, 0.2756, 0.4668], ["O", "2i", 0.2568, 0.9974, 0.0057], ["O", "2i", 0.2576, 0.4854, 0.0326], ["O", "2i", 0.3311, 0.8405, 0.7431], ["O", "2i", 0.4558, 0.9708, 0.2484], ["O", "2i", 0.4622, 0.5676, 0.2594]], "relaxed_in": "r²SCAN+U (U = 1 eV on uranium and 1 eV on V)", "starting_structure": "a calculated one from the Materials Project"}, "values": {"electron_mass_mₑ": 5.2, "electron_masses_by_direction_mₑ": {"at 8° from [101]": 2.7, "at 25° from [10−1]": 8.6, "at 23° from the normal to the ac plane": 12}, "electron_density_of_states_mass_mₑ": 9.5, "effective_density_of_conduction_states_at_300_K_per_cm3": 7.4e+20, "distance_to_the_next_conduction_band_of_its_spin_eV": 0.0, "hole_mass_mₑ": 17, "hole_masses_by_direction_mₑ": {"at 15° from [1−1−1]": 11, "at 21° from [01−1]": 15, "at 15° from [110]": "over 50"}, "hole_density_of_states_mass_mₑ": 14, "effective_density_of_valence_states_at_300_K_per_cm3": 1.3e+21, "distance_to_the_next_valence_band_of_its_spin_eV": 0.0}, "ground_state": {"method": "r²SCAN+U", "program": "dft", "energy_above_hull_meV_per_atom": 0, "magnetic_order": "antiferromagnetic"}, "notes_on_the_results": {"notes": ["Holes: 10.6 mₑ at 15° from [1−1−1], 15.0 at 21° from [01−1] and 52 at 15° from [110], with a harmonic mean of 16.7. Their density-of-states mass, with all bands and valleys, is 13.9 mₑ. At the edge's own wavevector, the next band of its spin lies 0.01 eV lower. Among the states within 0.1 eV of the edge, that vertical distance falls to zero.", "The gap of these bands, 0.95 eV, is well under HSE06's, 2.29, but HSE06 can overstate the gaps of such compounds, so either may be the nearer.", "The magnetic cell is twice as large as the crystal's primitive cell. That folds the bands, so the next band can be the same one, brought from another wavevector.", "The remaining notes are on the crystal's structure and ground state.", "The crystal's relaxation began in space group Fddd with 28 atoms in the primitive cell, and didn't keep that symmetry."], "on_the_method": {"known_error": "We have no test on magnets or on bands as narrow as its electrons' and holes', whose masses depend strongly on the functional and the U, and whose real carriers often hop as small polarons."}}, "run_times": {"this_property": ["r²SCAN+U single point with band energies, 10 runs (56 atoms, 72 k-points, spin-polarised): from 5.9 min (bands at 14 k-points) to 17 min (bands at 268 k-points) on 16 vCPUs (AMD EPYC), summing to 1.8 h.", "BoltzTraP2, band interpolation and Boltzmann transport (56 atoms, 20 bands, 561 irreducible k-points): 27 s on 4 vCPUs (AMD EPYC).", "Together these used 29 vCPU-hours."]}}